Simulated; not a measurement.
{"formula": "Ru2MnGe", "space_group": "P4/mmm", "property": "plasma frequency and Fermi velocity", "method": {"name": "r²SCAN", "program": "The DFT code and BoltzTraP2 26.3.1", "known_error": "In our tests on 28 metals, its plasma frequencies missed the measured ones by 13% in the median and were mostly too high, most of all in the magnets Fe and FeSn, at 1.7 and 2.6 times the measured."}, "notes": ["BoltzTraP2 interpolated the bands from 855 irreducible k-points. The sums over the Fermi surface are at 300 K, without spin–orbit coupling. The plasma frequency is Drude's, unscreened. All electrons are taken to have one mean free path λ, which isn't calculated. Correlations that make electrons heavier are left out.", "These are the figures of the magnetic order that is given, and can change much with that order.", "The remaining notes are on the crystal's structure and ground state.", "r²SCAN can give a metal moments that are too large, or that the real one lacks, and can choose the wrong order."], "caution": "The crystal's structure or ground state is in some doubt; see the notes after the results.", "values": {"plasma_frequency_eV": 3.67, "rms_fermi_velocity_1e5_m_per_s": 4.25, "resistivity_times_mean_free_path_1e-16_ohm_m2": 16.3, "lowest_plasma_frequency_eV": 3.46, "highest_plasma_frequency_eV": 4.06, "resistivity_times_mean_free_path_along_best_axis_1e-16_ohm_m2": 13.0, "resistivity_times_mean_free_path_along_worst_axis_1e-16_ohm_m2": 18.7, "spin_polarisation_of_current_percent": 58}, "structure": {"cell": {"a": 4.208, "c": 3.011}, "sites": [["Ru", "2e", 0, 0.5, 0.5], ["Mn", "1a", 0, 0, 0], ["Ge", "1c", 0.5, 0.5, 0]], "relaxed_in": "r²SCAN", "starting_structure": "a calculated one from the Open Quantum Materials Database"}, "ground_state": {"method": "r²SCAN", "program": "dft", "energy_above_hull_meV_per_atom": 49, "magnetic_order": "ferromagnetic", "kind_of_order_is_decided_in_this_method": false}, "notes_on_the_results": {"notes": ["The plasma frequency is 3.46 eV in the ab plane and 4.06 along c, with a root mean square of 3.67.", "The resistivity times λ is 18.7 × 10⁻¹⁶ Ω m² in the ab plane and 13.0 along c, with a harmonic mean of 16.3.", "The mean plasma frequency is 3.26 eV for the majority spin and 1.69 eV for the minority spin, which add in squares. In these sums the two spins have 0.28 and 0.10 states per eV and atom, with root-mean-square velocities of 4.40 and 3.78 × 10⁵ m/s. With one relaxation time, the current's spin polarisation is 58%, in favour of the majority spin.", "The remaining notes are on the crystal's structure and ground state.", "The crystal lies 49 meV per atom above another structure of this formula, one from the Materials Project in space group Fm-3m.", "The magnetic order is undecided, since the lowest states are too close to rank with confidence."]}, "run_times": {"this_property": ["r²SCAN single point with band energies (4 atoms, 3,840 k-points, bands at 140 k-points, spin-polarised): 52 s on 4 vCPUs (Intel Xeon).", "r²SCAN single point with band energies, 4 runs (4 atoms, 3,840 k-points, spin-polarised): from 8 s (bands at 855 k-points) to 14 s (bands at 320 k-points) on 16 vCPUs (AMD EPYC), summing to 44 s.", "BoltzTraP2, band interpolation and Boltzmann transport, 3 runs (4 atoms, 9 bands): from 9 s (140 irreducible k-points) to 15 s (855 irreducible k-points) on 4 vCPUs, summing to 36 s.", "Together these used 18 vCPU-minutes."]}}